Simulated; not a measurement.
{"formula": "Cs2CdSn3Se8", "space_group": "P2_12_12_1", "property": "relaxed structure and ground state", "method": {"name": "r²SCAN", "program": "dft", "spin_orbit_shift_from": {"band gap": "r²SCAN+SOC", "formation energy": "r²SCAN+SOC"}, "in_general": "The crystal is relaxed with density functional theory in a plane-wave PAW code, using r²SCAN, a meta-GGA functional, with spin. DFT starts from a learned potential's guess (PET-MAD or PET-OMat) where that lies near the starting structure, and from the starting structure too where the guess goes far. A few collinear magnetic orders are tried wherever a moment survives, and the relaxation keeps the starting symmetry unless such an order lowers it. All this is at 0 K, for perfectly ordered crystals, without zero-point energy, spin–orbit coupling, a Hubbard U or long-range dispersion forces."}, "structure": {"cell": {"a": 8.061, "b": 13.146, "c": 18.751}, "sites": [["Cs", "4a", 0.2471, 0.1939, 0.1565], ["Cs", "4a", 0.2496, 0.8729, 0.0516], ["Cd", "4a", 0.0188, 0.9988, 0.3474], ["Sn", "4a", 0.0109, 0.4778, 0.653], ["Sn", "4a", 0.2346, 0.433, 0.9842], ["Sn", "4a", 0.2354, 0.4469, 0.3216], ["Se", "4a", 0.0049, 0.1088, 0.9506], ["Se", "4a", 0.0089, 0.1001, 0.7385], ["Se", "4a", 0.0229, 0.8792, 0.2322], ["Se", "4a", 0.0295, 0.8753, 0.4607], ["Se", "4a", 0.2337, 0.6283, 0.1567], ["Se", "4a", 0.2366, 0.623, 0.9503], ["Se", "4a", 0.238, 0.8647, 0.8508], ["Se", "4a", 0.2351, 0.6367, 0.3567]], "relaxed_in": "r²SCAN", "starting_structure": "a measured one from the Crystallography Open Database", "before_relaxation": {"space_group": "P2_12_12_1", "cell": {"a": 7.934, "b": 12.734, "c": 18.539}, "sites": [["Cs", "4a", 0.2448, 0.1832, 0.1571], ["Cs", "4a", 0.2498, 0.8736, 0.0512], ["Cd", "4a", 0.0209, 0.9972, 0.3468], ["Sn", "4a", 0.01, 0.4796, 0.6529], ["Sn", "4a", 0.2336, 0.427, 0.9847], ["Sn", "4a", 0.2373, 0.4468, 0.3217], ["Se", "4a", 0.0069, 0.115, 0.9499], ["Se", "4a", 0.0128, 0.1049, 0.7381], ["Se", "4a", 0.0255, 0.8781, 0.2302], ["Se", "4a", 0.0344, 0.8698, 0.4599], ["Se", "4a", 0.2333, 0.6292, 0.1587], ["Se", "4a", 0.2357, 0.6217, 0.9516], ["Se", "4a", 0.2375, 0.8613, 0.8516], ["Se", "4a", 0.241, 0.6423, 0.3559]]}}, "values": {"volume_Å3_per_atom": 35.48, "density_g_per_cm3": 4.57, "formation_energy_eV_per_atom": -0.799, "cohesive_energy_eV_per_atom": 3.12, "band_gap_eV": 1.7, "least_direct_gap_eV": 1.72, "formation_energy_with_spin_orbit_eV_per_atom": -0.796, "band_gap_with_spin_orbit_eV": 1.63, "magnetic_order": "none"}, "measured": ["Measured at an unlisted temperature: a = 7.934 Å, b = 12.734 Å and c = 18.539 Å (Morris et al., Chemistry of Materials, 2013; COD 4001813). The relaxed volume is 6.1% larger. In the measured cell, the relaxed fractional coordinates put every atom within 0.14 Å of its measured place. One Cs atom's nearest Cs in the measured crystal lies at 4.40 Å, and in the relaxed one those two lie 4.66 Å apart. Either the calculation or the measurement may be at fault, since published coordinates are often much less sure than the cell."], "notes_on_the_results": {"notes": ["Relaxed Cs₂CdSn₃Se₈: space group P2_12_12_1, 56 atoms in the primitive cell, 35.48 Å³ per atom, 4.57 g/cm³", "Neighbours: Cs1 has 11 Se at 3.73 to 4.73 Å [1 more Se at 5.29 Å]. Cs2 has 9 Se at 3.77 to 4.14 Å. Cd has 4 Se at 2.65 to 2.68 Å [CdSe₄ tetrahedron, angles 98 to 116°]. Sn1, Sn2 and Sn3 have 4 Se at 2.48 to 2.60 Å [SnSe₄ tetrahedron, angles 96 to 118°]. Se1 and Se6 have 2 Sn at 2.56 to 2.60 Å (83 to 100° apart) and 3 Cs at 3.80 to 4.47 Å. Se2 and Se8 have 2 Sn at 2.55 to 2.60 Å (84 to 98° apart) and 2 Cs at 3.96 to 4.25 Å. Se3 and Se7 have 1 Sn at 2.48 to 2.50 Å, 1 Cd at 2.66 to 2.67 Å (Sn–Se–Cd 96 to 101°) and 2 Cs at 3.73 to 3.88 Å. Se4 has 1 Sn at 2.48 Å, 1 Cd at 2.68 Å (Sn–Se–Cd 97°) and 3 Cs (1 at 3.94, 1 at 4.13 and 1 at 4.19 Å). Se5 has 1 Sn at 2.49 Å, 1 Cd at 2.65 Å (Sn–Se–Cd 106°) and 1 Cs at 3.77 Å. The shortest Sn–Sn distance is 3.44 Å and Cd–Sn 3.83 Å.", "Formation energy: −0.799 eV per atom, from bcc Cs (space group Im-3m), hcp Cd (space group P6_3/mmc), grey Sn (space group Fd-3m) and trigonal Se (space group P3_121).", "Magnetism: no moments survive from a start with parallel spins.", "Band gap (r²SCAN): 1.70 eV, indirect, from a point near k = (0, 0.22, 0) to Γ. At their nearest, the two edges' k-points lie 0.11 Å⁻¹ apart. The least direct gap is 1.72 eV, at Γ. Here k is in the reciprocal axes of the conventional cell.", "Band gap in r²SCAN, with spin–orbit coupling: 1.63 eV, against 1.70 eV without it. With it the gap is direct, or nearly so.", "In r²SCAN the coupling raises the formation energy by 0.003 eV per atom, to −0.796."]}, "run_times": {"this_calculation": ["The learned potential PET-MAD, first guess at the structure, which DFT may not use (56 atoms): 19 s on 4 vCPUs (AMD EPYC).", "r²SCAN single point (56 atoms, 6 k-points, spin-polarised): 52 s on 16 vCPUs (AMD EPYC).", "r²SCAN single point (56 atoms, 4 k-points): 88 s on 4 vCPUs (Intel Xeon).", "r²SCAN relaxation, 3 runs (56 atoms): from 60 s (6 k-points, 2 steps) to 2.6 min (24 k-points, 2 steps) on 16 vCPUs (Intel Xeon), summing to 5.3 min.", "r²SCAN single point with band energies, 2 runs (56 atoms, 6 k-points): 2.0 min (bands at 23 k-points) and 4.3 min (bands at 28 k-points) on 16 vCPUs.", "r²SCAN+SOC single point with band energies (56 atoms, 4 k-points, bands at 14 k-points): 8.8 min on 16 vCPUs (Intel Xeon).", "Together these used 5.8 vCPU-hours."]}}